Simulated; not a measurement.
{"formula": "AuInS2", "space_group": "Pccm", "property": "electric field gradients and quadrupole couplings", "method": {"name": "r²SCAN+rVV10", "program": "dft", "known_error": "These runs use's own PAW data, which differ from the ground state's."}, "notes": ["The gradients are for atoms at rest. Vzz is the tensor's principal value of largest size. A coupling is the size of eQVzz/h, for the isotope's tabulated quadrupole moment Q (Stone, IAEA, INDC(NDS)-0833, 2021).", "Spin–orbit coupling is left out, which can move the gradients at and beside Au and In. In our tests it moved some heavy elements' by next to nothing, and Bi's in Bi₂Se₃ by over half.", "The remaining notes are on the crystal's structure and ground state.", "The gap in r²SCAN+rVV10 is typically 20 to 30% too narrow, by our tests."], "values": {"sites": {"Au": {"Vzz_1e21_V_per_m2": -51.0, "asymmetry": 0.02, "Vzz_axis": "towards a neighbouring S", "isotope": "197Au", "quadrupole_coupling_size_MHz": 674, "highest_NQR_line_MHz": 337}, "In": {"Vzz_1e21_V_per_m2": -7.08, "asymmetry": 0.67, "isotope": "115In", "quadrupole_coupling_size_MHz": 132, "highest_NQR_line_MHz": 21.2}, "S": {"Vzz_1e21_V_per_m2": -4.37, "asymmetry": 0.29, "isotope": "33S", "quadrupole_coupling_size_MHz": 7.34, "highest_NQR_line_MHz": 3.72}}}, "structure": {"cell": {"a": 4.32, "b": 6.647, "c": 6.628}, "sites": [["Au", "2a", 0, 0, 0], ["In", "2g", 0, 0.5, 0.25], ["S", "4q", 0.2929, 0.2898, 0]], "relaxed_in": "r²SCAN+rVV10", "starting_structure": "a calculated one from the Alexandria database"}, "ground_state": {"method": "r²SCAN+rVV10", "program": "dft", "energy_above_hull_meV_per_atom": 34, "magnetic_order": "none"}, "notes_on_the_results": {"notes": ["Among the atoms of Au, Vzz lies along 2 different directions.", "By Löwdin's projections in the DFT code, Au's d orbitals hold 9.69 electrons, and dxy + dx²−y² − (dxz + dyz)/2 − dz² is +0.24, with z along the axis of Vzz. These counts move charge from anions to cations, so they compare only between sites with like neighbours, and to about 0.03 electron. A positive imbalance makes Vzz more positive, but uneven p orbitals, which aren't counted, often outweigh it.", "The gradient at Au is less sure than the known error says. Those of linear gold(I) were 11 to 38% too small, and those of square-planar gold(III) up to 1.9 mm/s off, most of all where the measured one is near zero.", "The remaining notes are on the crystal's structure and ground state.", "The crystal lies 34 meV per atom above another structure of this formula, one from OQMD in space group R-3m."]}, "run_times": {"this_property": ["r²SCAN+rVV10 single point with electric field gradients (8 atoms, 192 k-points): 26 s on 4 vCPUs (Intel Xeon).", "r²SCAN+rVV10 single point (8 atoms, 192 k-points): 18 s on 4 vCPUs (AMD EPYC).", "Together these used 2.9 vCPU-minutes."]}}